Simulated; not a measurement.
{"property": "XPS core-level shifts at a defect", "host": "zinc-blende GaAs", "formula": "GaAs", "space_group": "F-43m", "defect": "Ga on a site of As", "symbol": "Ga_As(-2)", "charge": -2, "series": ["Core-level shifts of the host's atoms around native defects in zinc-blende GaAs"], "method": "Every value is calculated by DFT, and not measured, in the plane-wave PAW program VASP 6.6.1. The cell has 216 sites, on a lattice from r²SCAN in our DFT code, with one mean-value k-point, a cutoff of 410 eV, a finer grid for the density than usual and the PAW files As_GW and Ga_GW. The Ga that gets a hole has Ga_d_GW instead, whose d shell is in the valence, both with the hole and without, but not in the relaxation or the table of atoms. The start is the lowest state of this charge in an earlier search of many sites, shapes and spins, in r²SCAN and HSE06. Its relaxation is in the meta-GGA r²SCAN, as a closed shell. That state's bonds, charges and core levels are used to choose at most three atoms, within 5.5 Å of the defect. On that structure, r²SCAN, the screened hybrid HSE06 and the GGA PBEsol give each one's binding energy as the difference of two total energies (ΔSCF), without and with a whole core hole. Its electron leaves the cell, the valence electrons relax, and the atoms and the other core electrons are held. The hole has no spin, and there is no spin–orbit coupling. Such an energy holds a constant of the PAW file, so only its shift is given, from a reference in the same supercell. Our own code aligns each cell with the perfect one by its far atoms' core levels, and takes out the potential of a charged defect's images, as Kumagai and Oba's point charges (Phys. Rev. B 89, 195205) in the crystal's calculated static permittivity. Bader charges are from critic2, with the smooth valence density summed in the whole density's basins, so they can differ from all-electron ones. The warm-ups start from neutral atoms' density, which in a charged cell draws a harmless warning from VASP's mixer (BRMIX).", "definitions": "A positive shift is to a higher binding energy. It's that between two peaks of one sample, with one Fermi level, in the limit of few defects. A defect that moves the Fermi level also moves all the peaks together, which isn't counted. A charged defect's own potential is counted, with no screening by free carriers or by a nearby defect of the other sign. The initial-state part is from the Kohn–Sham core level in the ground state, and the screening part is the rest, which is negative where the electrons screen the hole better than at the reference. The final state is the one that an SCF with a closed shell reached, and there are no satellites, widths or intensities. Few atoms lie beside a dilute defect, so a shift doesn't show that its peak could be seen. A small v is a vacancy.", "lab_check": "This method missed its lab check, whose mark was a mean miss of 25%. On 36 shifts of a host's atom with one or two known bonds changed, r²SCAN's mean miss was 0.63 eV, or 56% of the measured shifts' mean size (59% in HSE06 and 52% in PBEsol). Of the 34 that were measured at 0.3 eV or more, it gave 33 the right sign and 1 almost no shift, but it gave the smaller shift of Si–H in silicon the wrong sign. All are lines of O, C, Si, Ge or As, so no metal's line was checked, and none was measured at a lone defect in a bulk crystal. They are of the same bond at a surface, at an interface or in a film, where its strain, screening and charge differ. Our shift was too large in 13 of the 14 where our defect was charged (mostly O–H), and too small in 15 of the 22 where it was neutral. On 6 shifts between two forms of a guest, mostly in heavily doped or implanted samples, r²SCAN's mean miss was 2.55 eV (89%), with every sign right. Most of that miss is from two shifts in SiO₂ between forms of opposite charge, which it made about 2.5 times too large.", "known_error": "In our tests in r²SCAN, a cell about twice as large moved 35 shifts at 16 charged defects by a mean 0.02 eV (1.5% of their mean size) and at most 0.08, and 12 shifts at 6 neutral ones by a mean 0.04 eV (6%) and at most 0.15, at a deep defect in silicon. A cutoff of 600 eV with harder PAW files for the light elements moved 20 shifts by a mean 0.01 eV (0.7%). Like atoms' core levels in the perfect cells differ by up to 0.04 eV, and mostly by under 0.01, so a shift of under 0.1 eV means little. Searching 61 defects again, with three times the random moves, found a lower state at 7 of their 183 stable charges (4%).", "notes": ["With one k-point, atoms that should be alike beside a deep defect in silicon can differ in their places and shifts, and the most shifted of them is the one given. This host's narrow gap probably gives it the same error.", "This PAW file for As freezes the shallow 3d shell that holds the hole, which can put its shifts off, above all beside O or F. "], "lines": [{"line": "Ga 2p", "atom": "Ga1", "which": "part of the defect itself, on no site of Ga's own or sharing one", "neighbours_in_r²SCAN": "4 Ga at 2.36 Å", "Bader_charge_in_r²SCAN_e": -0.05, "against": "the line of Ga in the perfect crystal", "shift_eV": {"r²SCAN": -2.28, "HSE06": -2.34, "PBEsol": -2.0}, "agreement_between_methods": "The three methods agree on the sign. They span 0.34 eV, or 15% of their mean size.", "parts_in_r²SCAN_eV": {"initial_state": -1.88, "screening": -0.4}, "alignment_and_images_included_in_r²SCAN_eV": -0.34, "reference_sites_in_r²SCAN": [{"neighbours": "4 As at 2.45 Å", "Bader_charge_e": 0.67}]}, {"line": "As 3d", "atom": "As13", "which": "of the As at and around the defect, the one with the largest initial-state shift, which is on or near a site of its own, 4.0 Å from the nearest part of the defect", "neighbours_in_r²SCAN": "4 Ga at 2.43 to 2.49 Å", "Bader_charge_in_r²SCAN_e": -0.67, "against": "the line of As in the perfect crystal", "shift_eV": {"r²SCAN": -0.56, "HSE06": -0.57, "PBEsol": -0.52}, "agreement_between_methods": "The three methods agree on the sign. They span 0.05 eV, or 9% of their mean size.", "parts_in_r²SCAN_eV": {"initial_state": -0.54, "screening": -0.02}, "alignment_and_images_included_in_r²SCAN_eV": -0.32, "reference_sites_in_r²SCAN": [{"neighbours": "4 Ga at 2.45 Å", "Bader_charge_e": -0.67}]}], "structure_in_r²SCAN": {"shape": "One Ga lies on a 4-fold site of As, with 4 Ga at 2.36 Å.", "largest_force_eV_per_Å": 0.03, "triplet_above_the_closed_shell_at_this_structure_and_k_point_eV": 1.24, "primitive_cell_Å": ["2.8340 -2.8341 0.0000", "-2.8340 0.0000 -2.8340", "2.8340 2.8341 0.0000"], "supercell_matrix": [[3, 6, 3], [3, 0, 3], [3, 0, -3]], "nearest_image_Å": 17}, "run_times": ["r²SCAN relaxation in VASP, with core levels and a triplet's single point (216 atoms): 2,002 s on 16 vCPUs (AMD EPYC).", "r²SCAN relaxation of the perfect cell in VASP, with core levels (216 atoms): 655 s on 16 vCPUs (AMD EPYC).", "r²SCAN single point in VASP, and its Bader charges in critic2, 2 runs (216 atoms): 976 to 1,066 s each on 16 vCPUs (AMD EPYC).", "r²SCAN single points without a core hole and with each, in VASP, from a semilocal warm-up, 4 runs (216 atoms): 730 to 1,392 s each on 16 vCPUs (AMD EPYC).", "HSE06 single point without a core hole, in VASP, from a semilocal warm-up, 4 runs (216 atoms): 1,531 to 2,547 s each on 16 vCPUs (AMD EPYC).", "HSE06 single point with a core hole, in VASP, from a semilocal warm-up, 4 runs (216 atoms): 1,613 to 3,068 s each on 16 vCPUs (AMD EPYC, Intel Xeon).", "PBEsol single points without a core hole and with each, in VASP, from a semilocal warm-up, 4 runs (216 atoms): 399 to 630 s each on 16 vCPUs (AMD EPYC, Intel Xeon).", "PBEsol single point without a core hole, in VASP, from a semilocal warm-up (216 atoms): 140 s on 16 vCPUs (Intel Xeon)."]}